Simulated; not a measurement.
{"material": "amorphous Nd₁O₁.₀₉N₀.₂₇ on GaN", "family": "amorphous insulators on GaN and silicon carbide", "design": {"channel": "GaN", "host": "Nd", "guest": null, "share": 0.4, "nitrogen": 0.2}, "what": "one periodic stack of partly crystallised Nd₁O₁.₀₉N₀.₂₇ and GaN(0001), with two interfaces", "formula": "Ga120Nd41H18N133O51", "method": "Quenched from the melt with the learned potential PET-MAD, and partly relaxed in r²SCAN (our DFT code) with the channel's inner planes held. The barriers use this stack's line-up, HSE06 edges for the channel, and dielectric-dependent PBE0 edges for the vibrating glass. The channel is two mirrored halves, whose backs are capped with hydrogen and face each other across a gap.", "check_against_measurements": {"summary": "Barriers for holes were compared with 18 photoemission values from three groups, mostly of simple oxides on GaN. A change of insulator within one group's values was 0.63 eV off, against 1.03 eV for predicting no change, but among the metal oxides alone it was hardly better than predicting no change. Barriers for electrons failed the same check (1.6 eV off, no better than no change), and oxynitrides, the interface's own dipole and the other properties are unchecked.", "properties": {"barrier for holes": {"bar": "missed, with an error in a change of 0.63 eV, where 0.5 was allowed and predicting no change gives 1.03", "least_change_taken_as_resolved": "0.65 eV"}}, "failed": {"barrier for electrons": "an error in a change of 1.63 eV, against a bar of 0.50 and 1.60 for predicting no change"}}, "known_limit": "Against 12 measured cases on GaN and SiC, ten of this method's conduction edges were within about 0.8 eV, as often high as low. MgO's was about 3 eV too low, and that of an oxide of Al and Ti 1.5 eV too high. So a change in the barrier for electrons between insulators was no better than predicting none. Where our DFT code holds a lanthanide's 4f shell in the core, it uses pslibrary's PAW files with an added f projector. That projector was set by agreement with VASP, so a repeat in VASP isn't wholly independent.", "caveats": ["The learned potential treated Nd as La. DFT has Nd with its 4f shell in the core, so the edges leave out any 4f levels.", "By our own rule, a cell is partly crystallised if its cations' strongest Bragg peak is over half a perfect crystal's. Glassy ones have 0.15 to 0.4 of it, and some lie between.", "The hybrid's gaps of these glasses can miss those of real films by about 2 eV either way. Silica's is 9.9 eV against a measured 8.9 (Afanas'ev and Stesmans, 2000), and MgO's barriers on GaN are 2.3 eV for holes and 0.1 for electrons, against a measured 1.2 and 2.8 (Supardan and colleagues, 2019)."], "caution": "Some of these results are doubtful; see the notes after them.", "quench_ps": 13.8, "partly_crystallised": true, "strongest_bragg_peak_of_the_cations": 0.514, "barriers_ev": {"electrons": 0.554, "holes": -0.345}, "r2scan_gap_at_one_k_point_ev": 0.104, "largest_force_left_ev_angstrom": 0.352, "structure_from_learned_potential": {"lattice_angstrom": [[9.567, 5.524, 0.0], [-9.567, 5.524, 0.0], [0.0, 0.0, 49.705]], "sites_fractional": [["Ga", 0.9843, 0.4884, 0.565], ["Ga", 0.1581, 0.8335, 0.5666], ["Ga", 0.9956, 0.0171, 0.5626], ["Ga", 0.1543, 0.3126, 0.5644], ["Ga", 0.3307, 0.6618, 0.566], ["Ga", 0.3394, 0.1792, 0.5648], ["Ga", 0.475, 0.4655, 0.5669], ["Ga", 0.6602, 0.8404, 0.5674], ["Ga", 0.5049, 0.0176, 0.5669], ["Ga", 0.6965, 0.3398, 0.5656], ["Ga", 0.8238, 0.6697, 0.5572], ["Ga", 0.857, 0.1698, 0.56], ["N", 0.1597, 0.6636, 0.5548], ["N", 0.3289, 0.0019, 0.5538], ["N", 0.1709, 0.1628, 0.5488], ["N", 0.325, 0.4914, 0.553], ["N", 0.493, 0.8376, 0.5539], ["N", 0.5193, 0.331, 0.5515], ["N", 0.6484, 0.659, 0.5569], ["N", 0.8227, 0.9887, 0.5489], ["N", 0.6801, 0.167, 0.5518], ["N", 0.8369, 0.5122, 0.5487], ["N", 0.9945, 0.8406, 0.5534], ["N", 0.0083, 0.3429, 0.5488], ["Ga", 0.1656, 0.6657, 0.5134], ["Ga", 0.3333, 0.0008, 0.5132], ["Ga", 0.168, 0.1669, 0.5107], ["Ga", 0.3315, 0.4988, 0.5129], ["Ga", 0.4988, 0.8346, 0.5135], ["Ga", 0.5031, 0.333, 0.5123], ["Ga", 0.6617, 0.6659, 0.5121], ["Ga", 0.8315, 0.998, 0.5106], ["Ga", 0.6672, 0.1662, 0.5122], ["Ga", 0.8334, 0.4991, 0.5103], ["Ga", 0.0022, 0.8364, 0.5118], ["Ga", 0.0018, 0.3354, 0.5105], ["N", 0.0, 0.5, 0.4994], ["N", 0.1667, 0.8333, 0.4994], ["N", 0.0, 0.0, 0.4994], ["N", 0.1667, 0.3333, 0.4994], ["N", 0.3333, 0.6667, 0.4994], ["N", 0.3333, 0.1667, 0.4994], ["N", 0.5, 0.5, 0.4994], ["N", 0.6667, 0.8333, 0.4994], ["N", 0.5, 0.0, 0.4994], ["N", 0.6667, 0.3333, 0.4994], ["N", 0.8333, 0.6667, 0.4994], ["N", 0.8333, 0.1667, 0.4994], ["Ga", 0.0, 0.5, 0.46], ["Ga", 0.1667, 0.8333, 0.46], ["Ga", 0.0, 0.0, 0.46], ["Ga", 0.1667, 0.3333, 0.46], ["Ga", 0.3333, 0.6667, 0.46], ["Ga", 0.3333, 0.1667, 0.46], ["Ga", 0.5, 0.5, 0.46], ["Ga", 0.6667, 0.8333, 0.46], ["Ga", 0.5, 0.0, 0.46], ["Ga", 0.6667, 0.3333, 0.46], ["Ga", 0.8333, 0.6667, 0.46], ["Ga", 0.8333, 0.1667, 0.46], ["N", 0.1667, 0.6667, 0.4471], ["N", 0.3333, 1.0, 0.4471], ["N", 0.1667, 0.1667, 0.4471], ["N", 0.3333, 0.5, 0.4471], ["N", 0.5, 0.8333, 0.4471], ["N", 0.5, 0.3333, 0.4471], ["N", 0.6667, 0.6667, 0.4471], ["N", 0.8333, 1.0, 0.4471], ["N", 0.6667, 0.1667, 0.4471], ["N", 0.8333, 0.5, 0.4471], ["N", 0.0, 0.8333, 0.4471], ["N", 1.0, 0.3333, 0.4471], ["Ga", 0.1667, 0.6667, 0.4077], ["Ga", 0.3333, 1.0, 0.4077], ["Ga", 0.1667, 0.1667, 0.4077], ["Ga", 0.3333, 0.5, 0.4077], ["Ga", 0.5, 0.8333, 0.4077], ["Ga", 0.5, 0.3333, 0.4077], ["Ga", 0.6667, 0.6667, 0.4077], ["Ga", 0.8333, 1.0, 0.4077], ["Ga", 0.6667, 0.1667, 0.4077], ["Ga", 0.8333, 0.5, 0.4077], ["Ga", 0.0, 0.8333, 0.4077], ["Ga", 1.0, 0.3333, 0.4077], ["N", 0.0, 0.5, 0.3949], ["N", 0.1667, 0.8333, 0.3949], ["N", 0.0, 0.0, 0.3949], ["N", 0.1667, 0.3333, 0.3949], ["N", 0.3333, 0.6667, 0.3949], ["N", 0.3333, 0.1667, 0.3949], ["N", 0.5, 0.5, 0.3949], ["N", 0.6667, 0.8333, 0.3949], ["N", 0.5, 0.0, 0.3949], ["N", 0.6667, 0.3333, 0.3949], ["N", 0.8333, 0.6667, 0.3949], ["N", 0.8333, 0.1667, 0.3949], ["Ga", 0.0, 0.5, 0.3555], ["Ga", 0.1667, 0.8333, 0.3555], ["Ga", 0.0, 0.0, 0.3555], ["Ga", 0.1667, 0.3333, 0.3555], ["Ga", 0.3333, 0.6667, 0.3555], ["Ga", 0.3333, 0.1667, 0.3555], ["Ga", 0.5, 0.5, 0.3555], ["Ga", 0.6667, 0.8333, 0.3555], ["Ga", 0.5, 0.0, 0.3555], ["Ga", 0.6667, 0.3333, 0.3555], ["Ga", 0.8333, 0.6667, 0.3555], ["Ga", 0.8333, 0.1667, 0.3555], ["N", 0.1667, 0.6667, 0.3426], ["N", 0.3333, 1.0, 0.3426], ["N", 0.1667, 0.1667, 0.3426], ["N", 0.3333, 0.5, 0.3426], ["N", 0.5, 0.8333, 0.3426], ["N", 0.5, 0.3333, 0.3426], ["N", 0.6667, 0.6667, 0.3426], ["N", 0.8333, 1.0, 0.3426], ["N", 0.6667, 0.1667, 0.3426], ["N", 0.8333, 0.5, 0.3426], ["N", 0.0, 0.8333, 0.3426], ["N", 1.0, 0.3333, 0.3426], ["H", 0.3333, 1.0, 0.3221], ["H", 0.1667, 0.1667, 0.3221], ["H", 0.3333, 0.5, 0.3221], ["H", 0.5, 0.8333, 0.3221], ["H", 0.6667, 0.6667, 0.3221], ["H", 0.6667, 0.1667, 0.3221], ["H", 0.8333, 0.5, 0.3221], ["H", 0.0, 0.8333, 0.3221], ["H", 1.0, 0.3333, 0.3221], ["Ga", 0.0083, 0.4962, 0.9997], ["Ga", 0.1713, 0.8291, 0.9974], ["Ga", 0.9929, 0.9978, 0.997], ["Ga", 0.1692, 0.3286, 0.0009], ["Ga", 0.3524, 0.6636, 0.0002], ["Ga", 0.3362, 0.1718, 0.9993], ["Ga", 0.5013, 0.5172, 0.9992], ["Ga", 0.6473, 0.8153, 0.9994], ["Ga", 0.5001, 0.0007, 0.9989], ["Ga", 0.6733, 0.3467, 0.9973], ["Ga", 0.8409, 0.6692, 0.0085], ["Ga", 0.827, 0.1609, 0.0089], ["N", 0.1765, 0.6645, 0.0109], ["N", 0.3335, 0.0008, 0.0115], ["N", 0.163, 0.1595, 0.0125], ["N", 0.3292, 0.4926, 0.0149], ["N", 0.5001, 0.8397, 0.0144], ["N", 0.5051, 0.3448, 0.0109], ["N", 0.6741, 0.6677, 0.0146], ["N", 0.8216, 0.9888, 0.0124], ["N", 0.6644, 0.1734, 0.0119], ["N", 0.8426, 0.5015, 0.013], ["N", 0.008, 0.8373, 0.0121], ["N", 0.9994, 0.3266, 0.0137], ["Ga", 0.1691, 0.6675, 0.0514], ["Ga", 0.3331, 0.0, 0.0514], ["Ga", 0.1666, 0.1657, 0.0518], ["Ga", 0.3328, 0.4992, 0.0533], ["Ga", 0.4999, 0.8345, 0.0529], ["Ga", 0.5003, 0.3353, 0.0512], ["Ga", 0.6655, 0.6664, 0.0538], ["Ga", 0.8322, 0.9957, 0.0527], ["Ga", 0.6631, 0.1671, 0.0527], ["Ga", 0.8339, 0.4976, 0.0531], ["Ga", 0.0043, 0.8369, 0.0525], ["Ga", 0.0026, 0.3347, 0.0534], ["N", 0.0, 0.5, 0.0651], ["N", 0.1667, 0.8333, 0.0651], ["N", 0.0, 0.0, 0.0651], ["N", 0.1667, 0.3333, 0.0651], ["N", 0.3333, 0.6667, 0.0651], ["N", 0.3333, 0.1667, 0.0651], ["N", 0.5, 0.5, 0.0651], ["N", 0.6667, 0.8333, 0.0651], ["N", 0.5, 0.0, 0.0651], ["N", 0.6667, 0.3333, 0.0651], ["N", 0.8333, 0.6667, 0.0651], ["N", 0.8333, 0.1667, 0.0651], ["Ga", 0.0, 0.5, 0.1045], ["Ga", 0.1667, 0.8333, 0.1045], ["Ga", 0.0, 0.0, 0.1045], ["Ga", 0.1667, 0.3333, 0.1045], ["Ga", 0.3333, 0.6667, 0.1045], ["Ga", 0.3333, 0.1667, 0.1045], ["Ga", 0.5, 0.5, 0.1045], ["Ga", 0.6667, 0.8333, 0.1045], ["Ga", 0.5, 0.0, 0.1045], ["Ga", 0.6667, 0.3333, 0.1045], ["Ga", 0.8333, 0.6667, 0.1045], ["Ga", 0.8333, 0.1667, 0.1045], ["N", 0.1667, 0.6667, 0.1174], ["N", 0.3333, 1.0, 0.1174], ["N", 0.1667, 0.1667, 0.1174], ["N", 0.3333, 0.5, 0.1174], ["N", 0.5, 0.8333, 0.1174], ["N", 0.5, 0.3333, 0.1174], ["N", 0.6667, 0.6667, 0.1174], ["N", 0.8333, 1.0, 0.1174], ["N", 0.6667, 0.1667, 0.1174], ["N", 0.8333, 0.5, 0.1174], ["N", 0.0, 0.8333, 0.1174], ["N", 1.0, 0.3333, 0.1174], ["Ga", 0.1667, 0.6667, 0.1568], ["Ga", 0.3333, 1.0, 0.1568], ["Ga", 0.1667, 0.1667, 0.1568], ["Ga", 0.3333, 0.5, 0.1568], ["Ga", 0.5, 0.8333, 0.1568], ["Ga", 0.5, 0.3333, 0.1568], ["Ga", 0.6667, 0.6667, 0.1568], ["Ga", 0.8333, 1.0, 0.1568], ["Ga", 0.6667, 0.1667, 0.1568], ["Ga", 0.8333, 0.5, 0.1568], ["Ga", 0.0, 0.8333, 0.1568], ["Ga", 1.0, 0.3333, 0.1568], ["N", 0.0, 0.5, 0.1696], ["N", 0.1667, 0.8333, 0.1696], ["N", 0.0, 0.0, 0.1696], ["N", 0.1667, 0.3333, 0.1696], ["N", 0.3333, 0.6667, 0.1696], ["N", 0.3333, 0.1667, 0.1696], ["N", 0.5, 0.5, 0.1696], ["N", 0.6667, 0.8333, 0.1696], ["N", 0.5, 0.0, 0.1696], ["N", 0.6667, 0.3333, 0.1696], ["N", 0.8333, 0.6667, 0.1696], ["N", 0.8333, 0.1667, 0.1696], ["Ga", 0.0, 0.5, 0.209], ["Ga", 0.1667, 0.8333, 0.209], ["Ga", 0.0, 0.0, 0.209], ["Ga", 0.1667, 0.3333, 0.209], ["Ga", 0.3333, 0.6667, 0.209], ["Ga", 0.3333, 0.1667, 0.209], ["Ga", 0.5, 0.5, 0.209], ["Ga", 0.6667, 0.8333, 0.209], ["Ga", 0.5, 0.0, 0.209], ["Ga", 0.6667, 0.3333, 0.209], ["Ga", 0.8333, 0.6667, 0.209], ["Ga", 0.8333, 0.1667, 0.209], ["N", 0.1667, 0.6667, 0.2219], ["N", 0.3333, 1.0, 0.2219], ["N", 0.1667, 0.1667, 0.2219], ["N", 0.3333, 0.5, 0.2219], ["N", 0.5, 0.8333, 0.2219], ["N", 0.5, 0.3333, 0.2219], ["N", 0.6667, 0.6667, 0.2219], ["N", 0.8333, 1.0, 0.2219], ["N", 0.6667, 0.1667, 0.2219], ["N", 0.8333, 0.5, 0.2219], ["N", 0.0, 0.8333, 0.2219], ["N", 1.0, 0.3333, 0.2219], ["H", 0.3333, 1.0, 0.2424], ["H", 0.1667, 0.1667, 0.2424], ["H", 0.3333, 0.5, 0.2424], ["H", 0.5, 0.8333, 0.2424], ["H", 0.6667, 0.6667, 0.2424], ["H", 0.6667, 0.1667, 0.2424], ["H", 0.8333, 0.5, 0.2424], ["H", 0.0, 0.8333, 0.2424], ["H", 1.0, 0.3333, 0.2424], ["Nd", 0.8261, 0.9732, 0.6755], ["Nd", 0.1077, 0.4307, 0.8806], ["Nd", 0.9546, 0.2234, 0.9431], ["O", 0.2643, 0.8421, 0.806], ["Nd", 0.9897, 0.2223, 0.8125], ["O", 0.1359, 0.8271, 0.6047], ["O", 0.8305, 0.4097, 0.7212], ["O", 0.3494, 0.1846, 0.9623], ["N", 0.0471, 0.5127, 0.6516], ["Nd", 0.9127, 0.7369, 0.8681], ["N", 0.5394, 0.0539, 0.7575], ["O", 0.5102, 0.9948, 0.9616], ["N", 0.3563, 0.3078, 0.5959], ["O", 0.1551, 0.5934, 0.7717], ["Nd", 0.6185, 0.879, 0.7455], ["Nd", 0.3393, 0.389, 0.9317], ["O", 0.319, 0.8395, 0.6668], ["Nd", 0.9215, 0.5858, 0.6259], ["O", 0.485, 0.796, 0.7841], ["O", 0.8268, 0.0351, 0.7187], ["O", 0.6775, 0.8824, 0.6045], ["Nd", 0.6339, 0.0014, 0.8832], ["O", 0.5358, 0.209, 0.8325], ["Nd", 0.2876, 0.8271, 0.7581], ["Nd", 0.7876, 0.2607, 0.7603], ["O", 0.3595, 0.2156, 0.9109], ["O", 0.6983, 0.3751, 0.9605], ["O", 0.1485, 0.1728, 0.8406], ["O", 0.3422, 0.5059, 0.8919], ["Nd", 0.997, 0.034, 0.7476], ["O", 0.1679, 0.9251, 0.86], ["Nd", 0.372, 0.6198, 0.813], ["O", 0.6039, 0.7854, 0.6692], ["O", 0.0834, 0.2127, 0.654], ["O", 0.7534, 0.0353, 0.7907], ["Nd", 0.4237, 0.1824, 0.7428], ["Nd", 0.1655, 0.9954, 0.8138], ["O", 0.9823, 0.8952, 0.6575], ["O", 0.1522, 0.4914, 0.8321], ["N", 0.8645, 0.186, 0.8549], ["O", 0.9171, 0.3687, 0.9101], ["Nd", 0.5381, 0.1872, 0.9359], ["Nd", 0.1767, 0.4264, 0.6257], ["N", 0.3927, 0.945, 0.8998], ["Nd", 0.1521, 0.9976, 0.9384], ["O", 0.9754, 0.5671, 0.8586], ["Nd", 0.7718, 0.8155, 0.8057], ["Nd", 0.0249, 0.5917, 0.8097], ["O", 0.7939, 0.8573, 0.8548], ["O", 0.4802, 0.8268, 0.8478], ["O", 0.3838, 0.7189, 0.7291], ["Nd", 0.7742, 0.3324, 0.8553], ["Nd", 0.2253, 0.4597, 0.7497], ["O", 0.0029, 0.4617, 0.9636], ["Nd", 0.2896, 0.3019, 0.6846], ["Nd", 0.3849, 0.1402, 0.8717], ["N", 0.5021, 0.6646, 0.9728], ["Nd", 0.5564, 0.6508, 0.8733], ["N", 0.3698, 0.4953, 0.6532], ["Nd", 0.5047, 0.2787, 0.6256], ["Nd", 0.3546, 0.6623, 0.6839], ["O", 0.6837, 0.5166, 0.6315], ["Nd", 0.1073, 0.0664, 0.6245], ["Nd", 0.3481, 0.8577, 0.622], ["O", 0.1612, 0.8102, 0.9598], ["O", 0.3341, 0.1654, 0.7844], ["Nd", 0.2579, 0.7795, 0.8676], ["O", 0.815, 0.0373, 0.9125], ["O", 0.9358, 0.7488, 0.8177], ["O", 0.7629, 0.7749, 0.755], ["N", 0.9954, 0.163, 0.5906], ["N", 0.5204, 0.0808, 0.6047], ["Nd", 0.1748, 0.9203, 0.6831], ["O", 0.0157, 0.2575, 0.761], ["O", 0.7177, 0.6285, 0.8991], ["Nd", 0.7574, 0.1341, 0.6161], ["O", 0.7886, 0.1511, 0.6604], ["O", 0.3435, 0.6543, 0.6041], ["O", 0.6136, 0.2149, 0.889], ["O", 0.1113, 0.2537, 0.91], ["Nd", 0.9862, 0.0723, 0.8763], ["Nd", 0.5464, 0.009, 0.807], ["N", 0.1999, 0.0872, 0.7165], ["N", 0.1866, 0.9595, 0.7316], ["O", 0.1633, 0.6408, 0.907], ["O", 0.9902, 0.0116, 0.7932], ["O", 0.3039, 0.1251, 0.6525], ["N", 0.9586, 0.989, 0.96], ["O", 0.1806, 0.4257, 0.7031], ["O", 0.9757, 0.8853, 0.9063], ["O", 0.3652, 0.4545, 0.7831], ["O", 0.5576, 0.7966, 0.909], ["Nd", 0.9503, 0.3524, 0.6867], ["O", 0.8543, 0.3546, 0.8041], ["Nd", 0.9447, 0.5533, 0.9318], ["Nd", 0.7638, 0.8263, 0.9315], ["Nd", 0.7149, 0.5378, 0.7305], ["O", 0.5001, 0.3972, 0.7148], ["O", 0.1768, 0.3355, 0.9638], ["Nd", 0.3669, 0.7885, 0.9349], ["Nd", 0.5739, 0.6561, 0.6303], ["Nd", 0.505, 0.3739, 0.803], ["N", 0.8446, 0.3882, 0.5957], ["O", 0.5663, 0.5891, 0.8266], ["O", 0.6403, 0.3899, 0.765]]}, "structure_after_r2scan": {"lattice_angstrom": [[9.567, 5.524, 0.0], [-9.567, 5.524, 0.0], [0.0, 0.0, 49.705]], "sites_fractional": [["Ga", 0.9803, 0.4894, 0.5648], ["Ga", 0.1592, 0.8381, 0.5671], ["Ga", 0.9943, 0.0138, 0.562], ["Ga", 0.1504, 0.3102, 0.5648], ["Ga", 0.3284, 0.6595, 0.5665], ["Ga", 0.3314, 0.1727, 0.5667], ["Ga", 0.4991, 0.4942, 0.5598], ["Ga", 0.6619, 0.8394, 0.5677], ["Ga", 0.5018, 0.013, 0.5682], ["Ga", 0.6953, 0.3406, 0.5656], ["Ga", 0.8322, 0.671, 0.5691], ["Ga", 0.8559, 0.1742, 0.5621], ["N", 0.1595, 0.6648, 0.5552], ["N", 0.3315, 0.003, 0.5534], ["N", 0.1688, 0.1643, 0.5488], ["N", 0.3261, 0.4899, 0.5535], ["N", 0.492, 0.8344, 0.5542], ["N", 0.5117, 0.3317, 0.5532], ["N", 0.6611, 0.6706, 0.5535], ["N", 0.8224, 0.9938, 0.5495], ["N", 0.6753, 0.1654, 0.5523], ["N", 0.8343, 0.5125, 0.5492], ["N", 0.9966, 0.8419, 0.5531], ["N", 0.0078, 0.3445, 0.5492], ["Ga", 0.1648, 0.6662, 0.514], ["Ga", 0.3331, 0.0003, 0.5138], ["Ga", 0.1675, 0.1665, 0.511], ["Ga", 0.3305, 0.4987, 0.5126], ["Ga", 0.4995, 0.8345, 0.5141], ["Ga", 0.5021, 0.331, 0.5127], ["Ga", 0.6689, 0.6695, 0.513], ["Ga", 0.8313, 0.9985, 0.5113], ["Ga", 0.667, 0.1659, 0.5129], ["Ga", 0.8332, 0.5017, 0.5116], ["Ga", 0.9995, 0.8338, 0.5133], ["Ga", 0.0011, 0.3355, 0.5111], ["N", 0.0, 0.5, 0.4994], ["N", 0.1667, 0.8333, 0.4994], ["N", 0.0, 0.0, 0.4994], ["N", 0.1667, 0.3333, 0.4994], ["N", 0.3333, 0.6667, 0.4994], ["N", 0.3333, 0.1667, 0.4994], ["N", 0.5, 0.5, 0.4994], ["N", 0.6667, 0.8333, 0.4994], ["N", 0.5, 0.0, 0.4994], ["N", 0.6667, 0.3333, 0.4994], ["N", 0.8333, 0.6667, 0.4994], ["N", 0.8333, 0.1667, 0.4994], ["Ga", 0.0, 0.5, 0.46], ["Ga", 0.1667, 0.8333, 0.46], ["Ga", 0.0, 0.0, 0.46], ["Ga", 0.1667, 0.3333, 0.46], ["Ga", 0.3333, 0.6667, 0.46], ["Ga", 0.3333, 0.1667, 0.46], ["Ga", 0.5, 0.5, 0.46], ["Ga", 0.6667, 0.8333, 0.46], ["Ga", 0.5, 0.0, 0.46], ["Ga", 0.6667, 0.3333, 0.46], ["Ga", 0.8333, 0.6667, 0.46], ["Ga", 0.8333, 0.1667, 0.46], ["N", 0.1667, 0.6667, 0.4471], ["N", 0.3333, 1.0, 0.4471], ["N", 0.1667, 0.1667, 0.4471], ["N", 0.3333, 0.5, 0.4471], ["N", 0.5, 0.8333, 0.4471], ["N", 0.5, 0.3333, 0.4471], ["N", 0.6667, 0.6667, 0.4471], ["N", 0.8333, 1.0, 0.4471], ["N", 0.6667, 0.1667, 0.4471], ["N", 0.8333, 0.5, 0.4471], ["N", 0.0, 0.8333, 0.4471], ["N", 1.0, 0.3333, 0.4471], ["Ga", 0.1667, 0.6667, 0.4077], ["Ga", 0.3333, 1.0, 0.4077], ["Ga", 0.1667, 0.1667, 0.4077], ["Ga", 0.3333, 0.5, 0.4077], ["Ga", 0.5, 0.8333, 0.4077], ["Ga", 0.5, 0.3333, 0.4077], ["Ga", 0.6667, 0.6667, 0.4077], ["Ga", 0.8333, 1.0, 0.4077], ["Ga", 0.6667, 0.1667, 0.4077], ["Ga", 0.8333, 0.5, 0.4077], ["Ga", 0.0, 0.8333, 0.4077], ["Ga", 1.0, 0.3333, 0.4077], ["N", 0.0, 0.5, 0.3949], ["N", 0.1667, 0.8333, 0.3949], ["N", 0.0, 0.0, 0.3949], ["N", 0.1667, 0.3333, 0.3949], ["N", 0.3333, 0.6667, 0.3949], ["N", 0.3333, 0.1667, 0.3949], ["N", 0.5, 0.5, 0.3949], ["N", 0.6667, 0.8333, 0.3949], ["N", 0.5, 0.0, 0.3949], ["N", 0.6667, 0.3333, 0.3949], ["N", 0.8333, 0.6667, 0.3949], ["N", 0.8333, 0.1667, 0.3949], ["Ga", 0.0, 0.5, 0.3555], ["Ga", 0.1667, 0.8333, 0.3555], ["Ga", 0.0, 0.0, 0.3555], ["Ga", 0.1667, 0.3333, 0.3555], ["Ga", 0.3333, 0.6667, 0.3555], ["Ga", 0.3333, 0.1667, 0.3555], ["Ga", 0.5, 0.5, 0.3555], ["Ga", 0.6667, 0.8333, 0.3555], ["Ga", 0.5, 0.0, 0.3555], ["Ga", 0.6667, 0.3333, 0.3555], ["Ga", 0.8333, 0.6667, 0.3555], ["Ga", 0.8333, 0.1667, 0.3555], ["N", 0.1667, 0.6667, 0.3426], ["N", 0.3333, 1.0, 0.3426], ["N", 0.1667, 0.1667, 0.3426], ["N", 0.3333, 0.5, 0.3426], ["N", 0.5, 0.8333, 0.3426], ["N", 0.5, 0.3333, 0.3426], ["N", 0.6667, 0.6667, 0.3426], ["N", 0.8333, 1.0, 0.3426], ["N", 0.6667, 0.1667, 0.3426], ["N", 0.8333, 0.5, 0.3426], ["N", 0.0, 0.8333, 0.3426], ["N", 1.0, 0.3333, 0.3426], ["H", 0.3333, 1.0, 0.3221], ["H", 0.1667, 0.1667, 0.3221], ["H", 0.3333, 0.5, 0.3221], ["H", 0.5, 0.8333, 0.3221], ["H", 0.6667, 0.6667, 0.3221], ["H", 0.6667, 0.1667, 0.3221], ["H", 0.8333, 0.5, 0.3221], ["H", 0.0, 0.8333, 0.3221], ["H", 1.0, 0.3333, 0.3221], ["Ga", 0.0076, 0.495, 0.9996], ["Ga", 0.1712, 0.8293, 0.9971], ["Ga", 0.9936, 0.997, 0.9966], ["Ga", 0.1696, 0.3287, 0.9997], ["Ga", 0.3531, 0.6642, 0.9998], ["Ga", 0.335, 0.1694, 0.9983], ["Ga", 0.5007, 0.5175, 0.9982], ["Ga", 0.6478, 0.815, 0.9984], ["Ga", 0.4991, 0.0001, 0.9983], ["Ga", 0.6714, 0.3445, 0.9961], ["Ga", 0.8401, 0.6692, 0.0073], ["Ga", 0.8281, 0.1618, 0.0075], ["N", 0.1763, 0.6644, 0.0109], ["N", 0.3334, 0.0002, 0.0117], ["N", 0.1638, 0.16, 0.0122], ["N", 0.3292, 0.4924, 0.0145], ["N", 0.5011, 0.8401, 0.0141], ["N", 0.5038, 0.3436, 0.0102], ["N", 0.6737, 0.667, 0.0144], ["N", 0.8223, 0.9891, 0.0122], ["N", 0.6642, 0.173, 0.0116], ["N", 0.8404, 0.5004, 0.0125], ["N", 0.0077, 0.8362, 0.0123], ["N", 0.0011, 0.3267, 0.0138], ["Ga", 0.1694, 0.6675, 0.051], ["Ga", 0.3331, 0.0001, 0.0511], ["Ga", 0.1666, 0.1659, 0.0513], ["Ga", 0.3326, 0.4989, 0.0528], ["Ga", 0.5001, 0.8348, 0.0525], ["Ga", 0.5, 0.3352, 0.0505], ["Ga", 0.6656, 0.6664, 0.0533], ["Ga", 0.832, 0.9962, 0.0522], ["Ga", 0.6635, 0.1671, 0.0521], ["Ga", 0.8336, 0.4977, 0.0525], ["Ga", 0.004, 0.8365, 0.0522], ["Ga", 0.0024, 0.3339, 0.053], ["N", 0.0, 0.5, 0.0651], ["N", 0.1667, 0.8333, 0.0651], ["N", 0.0, 0.0, 0.0651], ["N", 0.1667, 0.3333, 0.0651], ["N", 0.3333, 0.6667, 0.0651], ["N", 0.3333, 0.1667, 0.0651], ["N", 0.5, 0.5, 0.0651], ["N", 0.6667, 0.8333, 0.0651], ["N", 0.5, 0.0, 0.0651], ["N", 0.6667, 0.3333, 0.0651], ["N", 0.8333, 0.6667, 0.0651], ["N", 0.8333, 0.1667, 0.0651], ["Ga", 0.0, 0.5, 0.1045], ["Ga", 0.1667, 0.8333, 0.1045], ["Ga", 0.0, 0.0, 0.1045], ["Ga", 0.1667, 0.3333, 0.1045], ["Ga", 0.3333, 0.6667, 0.1045], ["Ga", 0.3333, 0.1667, 0.1045], ["Ga", 0.5, 0.5, 0.1045], ["Ga", 0.6667, 0.8333, 0.1045], ["Ga", 0.5, 0.0, 0.1045], ["Ga", 0.6667, 0.3333, 0.1045], ["Ga", 0.8333, 0.6667, 0.1045], ["Ga", 0.8333, 0.1667, 0.1045], ["N", 0.1667, 0.6667, 0.1174], ["N", 0.3333, 1.0, 0.1174], ["N", 0.1667, 0.1667, 0.1174], ["N", 0.3333, 0.5, 0.1174], ["N", 0.5, 0.8333, 0.1174], ["N", 0.5, 0.3333, 0.1174], ["N", 0.6667, 0.6667, 0.1174], ["N", 0.8333, 1.0, 0.1174], ["N", 0.6667, 0.1667, 0.1174], ["N", 0.8333, 0.5, 0.1174], ["N", 0.0, 0.8333, 0.1174], ["N", 1.0, 0.3333, 0.1174], ["Ga", 0.1667, 0.6667, 0.1568], ["Ga", 0.3333, 1.0, 0.1568], ["Ga", 0.1667, 0.1667, 0.1568], ["Ga", 0.3333, 0.5, 0.1568], ["Ga", 0.5, 0.8333, 0.1568], ["Ga", 0.5, 0.3333, 0.1568], ["Ga", 0.6667, 0.6667, 0.1568], ["Ga", 0.8333, 1.0, 0.1568], ["Ga", 0.6667, 0.1667, 0.1568], ["Ga", 0.8333, 0.5, 0.1568], ["Ga", 0.0, 0.8333, 0.1568], ["Ga", 1.0, 0.3333, 0.1568], ["N", 0.0, 0.5, 0.1696], ["N", 0.1667, 0.8333, 0.1696], ["N", 0.0, 0.0, 0.1696], ["N", 0.1667, 0.3333, 0.1696], ["N", 0.3333, 0.6667, 0.1696], ["N", 0.3333, 0.1667, 0.1696], ["N", 0.5, 0.5, 0.1696], ["N", 0.6667, 0.8333, 0.1696], ["N", 0.5, 0.0, 0.1696], ["N", 0.6667, 0.3333, 0.1696], ["N", 0.8333, 0.6667, 0.1696], ["N", 0.8333, 0.1667, 0.1696], ["Ga", 0.0, 0.5, 0.209], ["Ga", 0.1667, 0.8333, 0.209], ["Ga", 0.0, 0.0, 0.209], ["Ga", 0.1667, 0.3333, 0.209], ["Ga", 0.3333, 0.6667, 0.209], ["Ga", 0.3333, 0.1667, 0.209], ["Ga", 0.5, 0.5, 0.209], ["Ga", 0.6667, 0.8333, 0.209], ["Ga", 0.5, 0.0, 0.209], ["Ga", 0.6667, 0.3333, 0.209], ["Ga", 0.8333, 0.6667, 0.209], ["Ga", 0.8333, 0.1667, 0.209], ["N", 0.1667, 0.6667, 0.2219], ["N", 0.3333, 1.0, 0.2219], ["N", 0.1667, 0.1667, 0.2219], ["N", 0.3333, 0.5, 0.2219], ["N", 0.5, 0.8333, 0.2219], ["N", 0.5, 0.3333, 0.2219], ["N", 0.6667, 0.6667, 0.2219], ["N", 0.8333, 1.0, 0.2219], ["N", 0.6667, 0.1667, 0.2219], ["N", 0.8333, 0.5, 0.2219], ["N", 0.0, 0.8333, 0.2219], ["N", 1.0, 0.3333, 0.2219], ["H", 0.3333, 1.0, 0.2424], ["H", 0.1667, 0.1667, 0.2424], ["H", 0.3333, 0.5, 0.2424], ["H", 0.5, 0.8333, 0.2424], ["H", 0.6667, 0.6667, 0.2424], ["H", 0.6667, 0.1667, 0.2424], ["H", 0.8333, 0.5, 0.2424], ["H", 0.0, 0.8333, 0.2424], ["H", 1.0, 0.3333, 0.2424], ["Nd", 0.8038, 0.9473, 0.6756], ["Nd", 0.0921, 0.4293, 0.8812], ["Nd", 0.9576, 0.2221, 0.9415], ["O", 0.2546, 0.8414, 0.8021], ["Nd", 0.9623, 0.1955, 0.8102], ["O", 0.1511, 0.847, 0.605], ["O", 0.8161, 0.3958, 0.7232], ["O", 0.3443, 0.1716, 0.9615], ["N", 0.0222, 0.49, 0.6526], ["Nd", 0.9073, 0.7336, 0.8675], ["N", 0.4921, 0.0036, 0.7571], ["O", 0.5048, 0.993, 0.9613], ["N", 0.3132, 0.2325, 0.6016], ["O", 0.1749, 0.5854, 0.7779], ["Nd", 0.5934, 0.8457, 0.7468], ["Nd", 0.3263, 0.3787, 0.9276], ["O", 0.2955, 0.8168, 0.6679], ["Nd", 0.8768, 0.5497, 0.6263], ["O", 0.5376, 0.795, 0.7912], ["O", 0.8015, 0.9718, 0.7203], ["O", 0.673, 0.8701, 0.6051], ["Nd", 0.6343, 0.0059, 0.8829], ["O", 0.5172, 0.1911, 0.8311], ["Nd", 0.2626, 0.8123, 0.755], ["Nd", 0.7722, 0.2571, 0.7633], ["O", 0.3501, 0.204, 0.9098], ["O", 0.6923, 0.3671, 0.9592], ["O", 0.1311, 0.1517, 0.8388], ["O", 0.3357, 0.5138, 0.8925], ["Nd", 0.9905, 0.0316, 0.7468], ["O", 0.1674, 0.9084, 0.8576], ["Nd", 0.3622, 0.6073, 0.8111], ["O", 0.5824, 0.7635, 0.6692], ["O", 0.0699, 0.2052, 0.6553], ["O", 0.7424, 0.0772, 0.7927], ["Nd", 0.3975, 0.159, 0.7434], ["Nd", 0.1383, 0.9774, 0.8126], ["O", 0.9691, 0.8873, 0.6603], ["O", 0.1855, 0.5624, 0.841], ["N", 0.8715, 0.1954, 0.8556], ["O", 0.9096, 0.3563, 0.9123], ["Nd", 0.5272, 0.1776, 0.9336], ["Nd", 0.1492, 0.4104, 0.6282], ["N", 0.3949, 0.9492, 0.9016], ["Nd", 0.1492, 0.989, 0.9371], ["O", 0.9394, 0.5424, 0.8599], ["Nd", 0.7481, 0.7809, 0.805], ["Nd", 0.035, 0.599, 0.813], ["O", 0.7871, 0.8512, 0.8546], ["O", 0.4807, 0.8366, 0.85], ["O", 0.3693, 0.6936, 0.7313], ["Nd", 0.7597, 0.3203, 0.8503], ["Nd", 0.2093, 0.4444, 0.7504], ["O", 0.9969, 0.4509, 0.9644], ["Nd", 0.269, 0.2885, 0.6855], ["Nd", 0.3777, 0.1205, 0.8711], ["N", 0.502, 0.6659, 0.9727], ["Nd", 0.5503, 0.6579, 0.8726], ["N", 0.3459, 0.4823, 0.6546], ["Nd", 0.4784, 0.2399, 0.6281], ["Nd", 0.338, 0.6464, 0.6848], ["O", 0.6477, 0.4801, 0.6349], ["Nd", 0.1029, 0.0646, 0.6252], ["Nd", 0.3337, 0.8375, 0.6231], ["O", 0.1601, 0.8105, 0.9599], ["O", 0.3025, 0.146, 0.7838], ["Nd", 0.261, 0.7734, 0.8686], ["O", 0.8145, 0.0384, 0.9121], ["O", 0.9288, 0.7371, 0.8184], ["O", 0.7102, 0.7073, 0.7584], ["N", 0.9919, 0.1636, 0.5913], ["N", 0.5148, 0.057, 0.6067], ["Nd", 0.161, 0.9134, 0.6827], ["O", 0.9972, 0.2451, 0.76], ["O", 0.7123, 0.6352, 0.8981], ["Nd", 0.7461, 0.1115, 0.6177], ["O", 0.7757, 0.1312, 0.6621], ["O", 0.33, 0.6391, 0.6044], ["O", 0.6092, 0.2106, 0.8874], ["O", 0.1076, 0.2522, 0.908], ["Nd", 0.9783, 0.0714, 0.8748], ["Nd", 0.5116, 0.9858, 0.8058], ["N", 0.1846, 0.0751, 0.7178], ["N", 0.1682, 0.9474, 0.7319], ["O", 0.1525, 0.6389, 0.9076], ["O", 0.9539, 0.9877, 0.7922], ["O", 0.2903, 0.1146, 0.6571], ["N", 0.9572, 0.9824, 0.9598], ["O", 0.1612, 0.4116, 0.7043], ["O", 0.9794, 0.8894, 0.9043], ["O", 0.3308, 0.4259, 0.7855], ["O", 0.5582, 0.801, 0.909], ["Nd", 0.9343, 0.3383, 0.6874], ["O", 0.8702, 0.3715, 0.8041], ["Nd", 0.9351, 0.5399, 0.9322], ["Nd", 0.767, 0.8281, 0.9284], ["Nd", 0.6792, 0.508, 0.734], ["O", 0.4641, 0.3748, 0.7176], ["O", 0.1789, 0.3342, 0.9629], ["Nd", 0.3691, 0.7887, 0.9336], ["Nd", 0.5486, 0.6283, 0.6321], ["Nd", 0.472, 0.3476, 0.8032], ["N", 0.8338, 0.37, 0.5956], ["O", 0.5456, 0.5685, 0.828], ["O", 0.6099, 0.3523, 0.7679]]}, "definitions": "The barrier for holes is the channel's valence edge less the insulator's, and that for electrons is the insulator's conduction edge less the channel's. By our own rule, the glass's valence edge passes over one filled level for every 20 anions, which in oxides usually puts it 0.2 to 0.7 eV under the highest, and with nitrogen can put it further. Its conduction edge passes over up to as many empty levels that are spread over fewer than ten atoms.", "notes_on_the_results": {"caveats": ["Half or more of this design's stacks partly crystallised, so its mean barriers aren't those of a wholly amorphous insulator."]}, "run_times": ["r²SCAN and HSE06 on the channel's crystal in our DFT code (4 atoms): 11 s on 16 vCPUs (Intel Xeon).", "melt, quench and vibrations of the glass with PET-MAD, 6 runs (97 atoms): 1,545 to 2,560 s each on 4 vCPUs (AMD EPYC).", "r²SCAN relaxation of the glass in our DFT code, 6 runs (97 atoms): 160 to 1,041 s each on 16 vCPUs (AMD EPYC, Intel Xeon).", "levels of the glass in our DFT code, once with HSE06 and twice with dielectric-dependent PBE0, 6 runs (97 atoms): 299 to 508 s each on 16 vCPUs (AMD EPYC).", "melt and quench of the insulator on the channel with PET-MAD, 10 runs (273 atoms): 1,044 to 17,045 s each on 16 vCPUs (AMD EPYC, Intel Xeon).", "r²SCAN relaxation of the stack in our DFT code, 10 runs (363 atoms): 685 to 1,256 s each on 16 vCPUs (AMD EPYC, Intel Xeon)."]}